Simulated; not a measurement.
{"formula": "TaPt", "space_group": "P4/mmm", "property": "orbital make-up of the electronic states", "method": {"name": "r²SCAN, with Löwdin's projections of the states", "program": "our DFT code", "known_error": "In our tests on 61 crystals, our DFT code and VASP agreed within 0.05 eV on a centre and 1 point on a share nine times in ten, but another choice of orbitals often changes a share by 10 to 60% of itself, and typically moves a centre by 0.1 eV, or by 0.3 for an early metal's d and 0.7 for a metal's p."}, "notes": ["Our DFT code projects the states on free atoms' orbitals, made orthogonal by Löwdin's method, and our own script averages over energy, so counts and shares are approximate.", "A shell's centre is the mean energy of the middle 80% of its filled states, over all its element's atoms, and its marks are the means around their 10% and 90% points. Its count includes its share of the bonds, so a formally empty shell has one too.", "Energies are from the Fermi level, and states are counted down to −12 eV, or −17 for Ta 5d. A shell may have gaps between its marks, so its centre is a mean and needn't be a level. Weight in a distant band can pull a mark far out, and the centre too.", "Densities of states are of both spins, and are converged to about 5%, except beside narrow peaks and in dips. Those at the Fermi level are averaged over about 0.1 eV, so beside a steep edge they take in its tail.", "The rest of the states lies in shells that aren't named, such as most elements' outer s, or in no orbital, as between the atoms. Most metals' empty p shells aren't projected on, so their neighbours' counts and shares take in part of that weight.", "These states are calculated without spin–orbit coupling, which would split Pt 5d and Ta 5d."], "caution": "The crystal's structure or ground state is in some doubt; see the notes after the results.", "values": {"filled_shells": {"Ta 5d": {"electrons_per_atom": 4.0, "centre_eV": -2.8, "lower_mark_eV": -6.2, "upper_mark_eV": -0.5}, "Pt 5d": {"electrons_per_atom": 8.8, "centre_eV": -4.46, "lower_mark_eV": -6.3, "upper_mark_eV": -2.3}}, "states_at_the_fermi_level_per_eV_per_atom": 0.5, "mean_states_per_eV_per_atom_in_ranges_from_the_fermi_level": {"−1.5 to 0 eV": 0.68, "−0.3 to 0 eV": 0.54, "0 to 0.3 eV": 0.49, "0 to 1.5 eV": 0.7}, "shares_at_the_fermi_level_percent": {"Ta 5d": 64, "Pt 5d": 29, "the rest": 8}, "states_at_the_fermi_level_per_eV_per_atom_of_its_element": {"Ta 5d": 0.64, "Pt 5d": 0.29}}, "structure": {"cell": {"a": 2.803, "c": 4.104}, "sites": [["Ta", "1a", 0, 0, 0], ["Pt", "1d", 0.5, 0.5, 0.5]], "relaxed_in": "r²SCAN", "starting_structure": "a calculated one, made by putting other elements into a structure from the Materials Project or the Crystallography Open Database and relaxing it with the learned potential PET-OMat"}, "ground_state": {"method": "r²SCAN", "program": "our DFT code", "energy_above_hull_meV_per_atom": 0, "magnetic_order": "none"}, "notes_on_the_results": {"notes": ["Within 1.5 eV of the Fermi level the density of states, per eV and atom and averaged over about 0.1 eV, is highest (1.09) at the upper end of that range. Within 1.5 eV of the Fermi level it is lowest (0.49) at +0.25 eV.", "The remaining notes are on the crystal's structure and ground state.", "Only estimates put some other structures of this formula higher, so one may still be lower. They rest partly on a stored DFT result in our DFT code's r²SCAN+rVV10, shifted by a fit to the scale of our DFT code's r²SCAN, and partly on a structure that a learned potential relaxed, and DFT didn't."]}, "run_times": {"this_property": ["Our DFT code, r²SCAN single point with density of states (2 atoms, 1,521 k-points, 8,464-point k-mesh for the density of states): 11 s on 4 vCPUs (AMD EPYC)."]}}